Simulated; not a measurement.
{"material": "amorphous Si₁₂Te₈₂Se₆", "family": "infrared chalcogenide glasses", "design": {"base": "Te", "second": "Si", "second_percent": 12, "third": "Se", "third_percent": 6, "fourth": null, "fourth_percent": 0}, "nominal_atomic_percent": {"Se": 6.0, "Si": 12.0, "Te": 82.0}, "method": "One cell of this glass, which learned potentials quenched from the melt and DFT then relaxed. One cell's values scatter about the glass's. The melts were cooled under a load, which was chosen to bring six trial glasses near their measured densities. So fast a quench leaves more disorder than a real glass has, and the composition may really crystallise or unmix. VASP then calculated the cells in r²SCAN+rVV10 at one k-point, without spin. A learned potential proposes how the ions follow a strain or a field, and directions in which it slides are pinned. That can leave one cell's modulus a fifth too high. The moduli are Voigt's averages, an upper bound. Neighbours are counted within 0.4 Å of the sum of their covalent radii but not across four-membered rings, and their means are over the atoms. The mean bond length averages each kind of bond's median. The formation energy is from the elements' crystals and molecules, with no correction. The electrons' responses are plain r²SCAN's. The spectrum is of independent electrons on a finer mesh, with the empty bands raised by HSE06's shift. Tauc's line is fitted where α is 100,000 to 400,000 per cm. The index is at 1550 nm, from that spectrum alone. The index leaves out the defects' absorption, below the Tauc gap or under 0.25 eV in r²SCAN. A nearly gapless cell's index can be a fifth from the others'.", "check_against_measurements": {"summary": "Against measurements on chalcogenide films and glasses, this method's mean error, and its root-mean-square error in a change, were: density 3% low and 4% (32 cases, and 1 with no value); Young's modulus 14% low and 20% (32 cases); index 7% high and 11% (18 cases); dielectric constant κ 4% high and 24% (8 cases, and 2 with no value); Tauc gap 22% low and 29% (27 cases). Over amorphous materials of all sorts, they were 1% high and 2% for 50 bond lengths, and 1% high and 13% for 53 coordination numbers. Between like materials the Tauc gap did no better than predicting no change. There were too few cases to judge dielectric constant κ. No formation energy or thermal conductivity was compared.", "properties": {"density": {"bar": "met", "least_change_taken_as_resolved": "10%"}, "Young's modulus": {"bar": "missed, with an error in a change of 20%, against a bar of 13% and 44% for predicting no change", "least_change_taken_as_resolved": "22%"}, "refractive index": {"bar": "missed, with an error in a change of 11%, against a bar of 3.5% and 22% for predicting no change", "least_change_taken_as_resolved": "13%"}, "mean bond length": {"bar": "missed, with an error in a change of 2.7% among films, against a bar of 2% and 22% for predicting no change", "least_change_taken_as_resolved": "4%"}, "mean coordination number": {"bar": "missed, with an error in a change of 13% (15% among films), against a bar of 10% and 69% for predicting no change", "least_change_taken_as_resolved": "17%"}}, "failed": {"Tauc gap, between like materials": "an error in a change of 29%, against a bar of 9% and 24% for predicting no change"}}, "atoms_in_the_cell": {"Se": 6, "Si": 12, "Te": 82}, "density_g_per_cm3": 5.277, "youngs_modulus_gpa": 20.756, "mean_coordination": 2.44, "mean_bond_length_angstrom": 2.71, "formation_energy_ev_per_atom": 0.059, "refractive_index": 4.724, "tauc_gap_ev": 0.433, "bulk_modulus_gpa": 15.496, "shear_modulus_gpa": 8.129, "hse06_gap_between_levels_at_gamma_ev": 0.392, "failures": ["It gave no response to a field. Its gap in r²SCAN is under 0.25 eV, which is too narrow for a finite field."], "structure_from_the_learned_potential": {"cubic_cell_side_angstrom": 15.13, "positions_angstrom": {"Se": [[14.734, 0.319, 13.231], [10.645, 7.29, 0.006], [0.658, 11.459, 7.601], [2.237, 9.784, 11.15], [12.88, 13.508, 8.104], [6.809, 14.61, 10.416]], "Si": [[1.828, 9.305, 13.364], [13.557, 11.271, 8.084], [7.513, 15.126, 12.552], [3.929, 8.276, 10.75], [1.564, 14.583, 12.453], [8.355, 7.605, 15.025], [2.593, 13.282, 14.131], [11.264, 9.117, 1.26], [10.699, 9.937, 9.645], [4.583, 15.028, 9.981], [7.843, 7.878, 11.304], [10.645, 13.341, 7.571]], "Te": [[2.008, 12.762, 3.074], [13.833, 3.934, 14.134], [11.407, 13.329, 1.187], [9.117, 13.302, 13.17], [5.446, 9.694, 1.403], [10.482, 8.29, 7.749], [7.767, 6.903, 8.963], [8.223, 3.505, 5.503], [2.446, 8.637, 2.515], [1.067, 11.321, 14.7], [6.007, 9.625, 11.379], [12.147, 2.391, 10.184], [2.793, 2.792, 4.808], [6.712, 9.306, 5.327], [14.01, 13.458, 2.141], [5.615, 0.105, 14.204], [2.147, 2.973, 14.724], [14.144, 4.564, 5.877], [5.49, 3.546, 4.149], [1.814, 5.712, 8.26], [0.778, 13.097, 10.544], [10.546, 0.826, 3.271], [3.854, 8.074, 14.316], [7.723, 10.048, 14.861], [13.464, 13.375, 12.189], [14.917, 7.815, 13.596], [11.808, 1.431, 6.509], [6.999, 6.625, 1.773], [11.161, 4.156, 6.316], [10.031, 8.982, 11.857], [7.645, 12.428, 5.387], [0.547, 1.139, 7.905], [6.313, 0.425, 2.773], [6.178, 3.176, 14.62], [14.761, 7.448, 7.544], [8.863, 2.091, 12.543], [4.808, 12.623, 13.172], [7.623, 6.146, 13.083], [9.876, 9.248, 3.36], [3.602, 6.212, 12.157], [4.784, 0.869, 7.658], [0.366, 10.848, 5.103], [13.108, 10.407, 10.391], [10.723, 6.638, 3.965], [6.296, 3.497, 10.609], [13.701, 9.006, 1.815], [4.604, 3.559, 8.451], [2.899, 14.373, 5.188], [11.282, 3.336, 15.102], [7.928, 6.363, 5.528], [3.99, 4.616, 0.85], [1.413, 5.933, 2.122], [0.452, 6.296, 11.334], [13.221, 6.454, 9.767], [13.617, 13.44, 4.907], [6.294, 9.812, 8.025], [2.993, 1.292, 11.371], [8.715, 4.346, 9.596], [5.116, 6.234, 4.976], [11.001, 0.054, 12.015], [4.016, 7.892, 8.262], [8.216, 12.194, 2.681], [8.023, 3.966, 1.416], [9.291, 11.99, 9.186], [11.853, 3.297, 2.672], [14.786, 3.2, 9.353], [2.44, 8.841, 5.262], [14.721, 1.895, 5.269], [13.614, 6.678, 3.371], [5.576, 12.516, 2.055], [2.647, 14.742, 1.067], [2.01, 5.455, 5.137], [12.601, 9.636, 6.393], [9.509, 0.432, 7.942], [3.69, 12.666, 9.707], [8.731, 0.747, 1.174], [11.573, 11.012, 14.753], [10.75, 12.732, 5.106], [7.518, 0.225, 5.238], [11.897, 4.485, 11.957], [0.135, 3.063, 1.532], [4.36, 12.603, 6.866]]}}, "structure_relaxed_by_dft": {"cubic_cell_side_angstrom": 15.252, "positions_angstrom": {"Se": [[14.861, 0.172, 13.389], [10.782, 7.412, 0.033], [0.658, 11.705, 7.599], [2.308, 9.608, 11.246], [12.989, 13.66, 8.153], [6.837, 15.031, 10.433]], "Si": [[1.867, 9.248, 13.473], [13.684, 11.441, 8.102], [7.513, 0.035, 12.612], [4.115, 8.199, 10.896], [1.564, 14.559, 12.552], [8.497, 7.659, 15.048], [2.686, 13.285, 14.217], [11.294, 9.224, 1.366], [10.812, 10.102, 9.67], [4.56, 15.044, 10.091], [8.013, 7.976, 11.341], [10.773, 13.49, 7.583]], "Te": [[1.949, 12.919, 3.217], [13.957, 3.882, 14.184], [11.568, 13.53, 1.12], [9.207, 13.488, 13.162], [5.558, 9.66, 1.497], [10.649, 8.417, 7.781], [8.011, 7.031, 8.976], [8.409, 3.659, 4.84], [2.217, 8.678, 2.764], [1.207, 11.299, 14.825], [6.1, 9.618, 11.608], [12.322, 2.216, 10.255], [2.68, 2.883, 4.819], [6.417, 9.329, 5.354], [14.163, 13.728, 2.097], [5.677, 0.28, 14.327], [2.46, 3.112, 0.185], [14.27, 4.626, 6.04], [5.355, 3.769, 3.798], [1.929, 5.767, 8.484], [0.721, 12.996, 10.745], [10.629, 0.957, 3.268], [3.856, 7.933, 14.444], [7.774, 10.093, 15.052], [13.559, 13.413, 12.27], [14.975, 7.91, 13.756], [11.893, 1.468, 6.48], [7.092, 6.634, 1.597], [11.243, 4.133, 6.149], [10.13, 9.209, 11.903], [7.803, 12.664, 5.476], [0.652, 1.153, 7.991], [6.377, 0.487, 2.784], [6.347, 3.176, 14.313], [15.037, 7.551, 7.784], [8.847, 2.174, 12.702], [4.918, 12.745, 13.252], [8.037, 6.14, 13.045], [9.812, 9.359, 3.43], [3.837, 6.114, 12.301], [4.856, 0.593, 7.683], [0.309, 11.058, 5.112], [13.217, 10.536, 10.417], [10.45, 6.674, 4.018], [6.01, 3.807, 10.352], [13.72, 9.165, 1.963], [4.62, 3.372, 8.039], [3.031, 14.429, 5.37], [11.558, 2.844, 15.099], [7.918, 6.367, 5.46], [3.883, 5.064, 1.454], [1.069, 6.053, 2.416], [0.215, 6.154, 11.657], [13.375, 6.542, 9.883], [13.768, 13.644, 4.862], [6.329, 9.908, 8.074], [2.945, 1.174, 11.456], [8.611, 4.364, 9.622], [5.109, 6.446, 4.928], [11.107, 0.207, 12.447], [4.188, 7.898, 8.376], [8.258, 12.358, 2.775], [8.034, 3.978, 1.155], [9.398, 12.149, 9.205], [11.984, 3.346, 2.605], [14.911, 3.154, 9.429], [2.274, 8.911, 5.508], [14.959, 2.052, 5.331], [13.685, 6.833, 3.525], [5.651, 12.464, 1.996], [2.743, 14.73, 1.051], [1.965, 5.512, 5.517], [12.804, 9.756, 6.438], [9.703, 0.478, 8.027], [3.789, 12.641, 9.859], [8.804, 0.815, 1.163], [11.584, 11.132, 14.971], [10.869, 12.915, 5.111], [7.563, 0.39, 5.203], [11.864, 4.2, 12.077], [0.026, 3.111, 1.592], [4.419, 12.464, 7.038]]}}, "run_times": ["melt and quench on a learned NEP in LAMMPS, and an anneal on PET-MAD-S 1.6, 6 runs (100 atoms): 903 to 981 s each on 4 vCPUs (AMD EPYC).", "r²SCAN+rVV10 relaxation in VASP, 6 runs (100 atoms): 1,102 to 2,819 s each on 16 vCPUs (AMD EPYC, Intel Xeon).", "a step, with no result, 4 runs: 93 to 8,728 s each on 16 vCPUs (AMD EPYC).", "r²SCAN+rVV10 elastic constants in VASP, 5 runs (100 atoms): 913 to 1,365 s each on 16 vCPUs (AMD EPYC, Intel Xeon).", "HSE06 levels in VASP, 4 runs (100 atoms): 175 to 467 s each on 16 vCPUs (AMD EPYC).", "r²SCAN optical spectrum in VASP, 4 runs (100 atoms): 517 to 647 s each on 16 vCPUs (AMD EPYC, Intel Xeon)."]}